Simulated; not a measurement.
{"formula": "IrPTe", "space_group": "Pbca", "property": "point defect", "of": {"defect": "Ir vacancy"}, "method": {"name": "HSE06 supercell at one k-point, with the atoms held where r²SCAN left them after a search in PBEsol, and corrected for its size", "program": "VASP 6.6.1, with our DFT code for the band gap and the permittivities, and pydefect 0.10.1 for the correction"}, "notes": ["Charges from +3 to −3 were calculated, in a supercell of 96 atoms whose images lie 12.2 Å apart. There, at one mean-value k-point, away from Γ, VASP relaxed 23 defect structures with PBEsol, and then, with r²SCAN, the best at each charge that the defect held. A relaxation stops, often at its first step in the second functional, once it is predicted to gain under 4 meV more in the first or 8 meV in the second, and that gain is counted. One that runs out of steps may have up to 50 meV left. The size correction (after Kumagai and Oba) uses a static permittivity of 20 to 24 by axis.", "VASP then ran HSE06 on seven of the defect's structures and on the perfect cell, with the atoms held. Those are the states that were stable in r²SCAN or might become so, and the hybrid hasn't tested any other charge. The valence-band top is the perfect cell's highest level, moved by r²SCAN's step from its k-point to the true top, and the gap of 1.5 eV is HSE06's by our DFT code. These values leave out spin–orbit coupling, which hardly changes the ground state's gap.", "Each charge's spin was chosen at a k-point that splits degenerate levels, and in PBEsol unless another came close there, so a higher one may be the true one.", "The remaining notes are on the crystal's structure and ground state.", "A real form can lie above another if it is made at high pressure or temperature. DFT can also misrank two forms, as r²SCAN puts rutile above anatase, and hcp Co above bcc."], "caution": "Some of these results are doubtful; see the notes after them.", "values": {"host_band_gap_eV": 1.53, "stable_charges": [3, 2, 1, 0, -1, -2, -3], "further_charges_may_be_stable": true, "transition_levels": [{"charges": "+3/+2", "above_valence_band_eV": 0.04, "below_conduction_band_eV": 1.49}, {"charges": "+2/+1", "above_valence_band_eV": 0.22, "below_conduction_band_eV": 1.31}, {"charges": "+1/0", "above_valence_band_eV": 0.37, "below_conduction_band_eV": 1.16}, {"charges": "0/-1", "above_valence_band_eV": 0.65, "below_conduction_band_eV": 0.88}, {"charges": "-1/-2", "above_valence_band_eV": 0.93, "below_conduction_band_eV": 0.6}, {"charges": "-2/-3", "above_valence_band_eV": 1.28, "below_conduction_band_eV": 0.25}]}, "structure": {"cell": {"a": 6.069, "b": 6.089, "c": 12.305}, "sites": [["Ir", "8c", 0.0209, 0.174, 0.1418], ["P", "8c", 0.123, 0.5455, 0.1898], ["Te", "8c", 0.1197, 0.2112, 0.9271]], "relaxed_in": "r²SCAN", "starting_structure": "a calculated one from the Materials Project"}, "ground_state": {"method": "r²SCAN", "program": "our DFT code", "energy_above_hull_meV_per_atom": 36, "magnetic_order": "none"}, "notes_on_the_results": {"notes": ["As the Fermi level rises through the gap, the defect's charge goes from +3 to +2, then +1, then 0, then −1, then −2, then −3. (+3/+2) lies 0.04 eV above the valence-band top and 1.49 eV below the conduction-band bottom. (+2/+1) lies 0.22 eV above the valence-band top and 1.31 eV below the conduction-band bottom. (+1/0) lies 0.37 eV above the valence-band top and 1.16 eV below the conduction-band bottom. (0/−1) lies 0.65 eV above the valence-band top and 0.88 eV below the conduction-band bottom. (−1/−2) lies 0.93 eV above the valence-band top and 0.60 eV below the conduction-band bottom. (−2/−3) lies 1.28 eV above the valence-band top and 0.25 eV below the conduction-band bottom.", "Counting from the valence-band top, the study from r²SCAN's energies, in the same gap, has (+3/+2) at 0.15 eV; (+2/+1) at 0.35 eV; (+1/0) at 0.56 eV; (0/−1) at 0.83 eV; (−1/−2) at 1.07 eV; (−2/−3) at 1.39 eV. Not all of that study's levels are settled.", "At a charge of +1, its 3 nearest P (at first 2.37 to 2.42 Å away) move about 0.2 Å outwards, and its 3 nearest Te (at first 2.64 to 2.72 Å away) move about 0.1 Å inwards. At a charge of 0, with one unpaired electron and 42% of the atoms' spin on two P, its 3 nearest P (at first 2.37 to 2.42 Å away) move about 0.15 Å outwards, and its 3 nearest Te (at first 2.64 to 2.72 Å away) move about 0.1 Å inwards. At a charge of +2, with one unpaired electron and 33% of the atoms' spin on one P, its 3 nearest P (at first 2.37 to 2.42 Å away) move about 0.3 Å outwards, and its 3 nearest Te (at first 2.64 to 2.72 Å away) move about 0.1 Å inwards. At a charge of −1, with two unpaired electrons and 47% of the atoms' spin on three P and one Ir, its 3 nearest P (at first 2.37 to 2.42 Å away) move about 0.1 Å outwards, and its 3 nearest Te (at first 2.64 to 2.72 Å away) move about 0.1 Å inwards. At a charge of +3, its 3 nearest P (at first 2.37 to 2.42 Å away) move by 0.3 to 0.6 Å outwards, and its 3 nearest Te (at first 2.64 to 2.72 Å away) move about 0.1 Å inwards.", "This method has missed carriers that trap themselves on low-spin Co in its oxides, so it may miss one on Ir here, and a level near a band edge may in truth be deeper. That near the valence-band top, and at so high a charge, (+3/+2) and (+2/+1) may not lie in the gap at all, given the error of the correction for the cell's size. That near the conduction-band bottom, and at so high a charge, (−2/−3) may not lie in the gap at all, given the error of the correction for the cell's size.", "The study in r²SCAN has these doubts, which the hybrid hasn't tested. Two or more of the vacancy's holes can bond the anions around it in many ways, and the search began from few of those. In our tests on cations' vacancies a wider one lowered some states by over 1 eV, and changed the stable charges of 25 of 38, mostly by adding a positive one low in the gap. So at the charges that hold that many holes the energy may be too high, and a stable charge or a level may be missing or wrong.", "In r²SCAN another spin lay about as low at a charge of −1. The hybrid wasn't run with that spin, so such a charge may be more stable than it seems here.", "The charges +2 and +1 are stable by 0.09 eV at most, which is within this method's error, so they may not all be stable.", "The remaining notes are on the crystal's structure and ground state.", "Another structure of this formula, one built by analogy with a form of IrAsTe, in space group P2_13, lies 28 meV per atom below the crystal.", "Without spin–orbit coupling, a narrow gap in r²SCAN of a compound of Sb, Te, Hg or Tl can be too wide as well as too narrow."], "on_the_method": {"known_error": "This sort of defect wasn't checked systematically, but donors' levels deeper than 0.1 eV were 0.3 eV from measured ones on average, and anion vacancies' 0.5 eV."}}, "run_times": {"this_property": ["Our DFT code, r²SCAN single point (24 atoms, 24 k-points): 15 s on 4 vCPUs (AMD EPYC).", "Our DFT code, HSE06 single point with band energies (24 atoms, 75 k-points, bands at 4 k-points): 6.2 min on 32 vCPUs (AMD EPYC).", "Our DFT code, r²SCAN single point with band energies (24 atoms, 75 k-points, bands at 4 k-points): 10 s on 16 vCPUs (AMD EPYC).", "Our DFT code, r²SCAN DFPT Γ-point phonons, permittivity and Born charges with their ground state (24 atoms, 48 k-points, further k-points of its own for the field's response): 3.3 min on 16 vCPUs (AMD EPYC).", "pydefect, finite-size charge corrections, 33 runs: 2 to 3 s each on 4 vCPUs, summing to 71 s.", "Its runs, timed or not, include those on the perfect crystal, and the semilocal search for the defect's structures."]}}